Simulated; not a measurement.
{"formula": "Rb2PaF7", "space_group": "C2/c", "property": "effective masses", "method": {"name": "r²SCAN without spin–orbit coupling or phonons, as the bare bands' conductivity masses, averaged over each edge's carriers at 300 K", "program": "The DFT code and BoltzTraP2 26.3.1"}, "notes": ["A carrier's mass is the harmonic mean over directions.", "The distance to the next band is the least at one k-point, among the states within 0.1 eV of the edge.", "A density-of-states mass gives the effective density of states at 300 K, and can lie under the conductivity mass where a band isn't parabolic.", "Values are capped at 50 mₑ. A heavier mass is only rough, and the interpolation's noise can make it far too light.", "In reality an actinide's 5f bands are much changed by spin–orbit coupling and by correlation, which are left out, so the figures for any edge that is made of them are only a rough guide.", "Coordinates of k are in the reciprocal axes of the conventional cell.", "The remaining notes are on the crystal's structure and ground state.", "Few compounds of Pa have been made, so a missing competing phase is likelier than usual.", "Where empty 5f levels set the gap, that in r²SCAN can be far narrower than a hybrid functional's, and we haven't tested it against measurement.", "With spin–orbit coupling a gap in r²SCAN is usually too narrow, so it needn't be nearer the real one than the gap without."], "caution": "Some of these results are doubtful; see the notes after them.", "structure": {"cell": {"a": 14.114, "b": 6.972, "c": 8.208, "beta": 124.75}, "sites": [["Rb", "8f", 0.1723, 0.0093, 0.112], ["Pa", "4e", 0, 0.4733, 0.25], ["F", "4e", 0, 0.1563, 0.25], ["F", "8f", 0.073, 0.3712, 0.0798], ["F", "8f", 0.1102, 0.2864, 0.7911], ["F", "8f", 0.1713, 0.3821, 0.4872]], "relaxed_in": "r²SCAN", "starting_structure": "a measured one from the Crystallography Open Database"}, "values": {"electron_mass_mₑ": "over 50", "electron_masses_by_direction_mₑ": {"along c": 19, "normal to the bc plane": "over 50", "along b": "over 50"}, "electron_density_of_states_mass_mₑ": 33, "effective_density_of_conduction_states_at_300_K_per_cm3": 4.7e+21, "conduction_bottom_at": "zone-boundary point k = (0.5, 0.5, 0)", "distance_to_the_next_conduction_band_eV": 0.0, "hole_mass_mₑ": 22, "hole_masses_by_direction_mₑ": {"at 9° from c": 11, "at 9° from the normal to the bc plane": 34, "along b": "over 50"}, "hole_density_of_states_mass_mₑ": 22, "effective_density_of_valence_states_at_300_K_per_cm3": 2.6e+21, "valence_top_at": "zone-boundary point k = (1, 0, 0)", "distance_to_the_next_valence_band_eV": 0.0}, "ground_state": {"method": "r²SCAN", "program": "dft", "energy_above_hull_meV_per_atom": 0, "magnetic_order": "none"}, "notes_on_the_results": {"notes": ["The conduction band comes within 0.02 eV of its bottom at the zone-boundary point k = (1, 0, 0) too.", "Electrons, whose edge lies at the zone-boundary point k = (0.5, 0.5, 0): 18.7 mₑ along c, over 2300 normal to the bc plane and over 2300 along b, with a harmonic mean of 55. Their band comes within 0.02 eV of that edge at the zone-boundary point k = (1, 0, 0), where the gap counts as direct. Their density-of-states mass, with all bands and valleys, is 32.7 mₑ. At the edge's own wavevector, the next band lies 0.09 eV higher. Among the states within 0.1 eV of the edge, that vertical distance falls to zero.", "Holes, whose edge lies at the zone-boundary point k = (1, 0, 0): 11.2 mₑ at 9° from c, 34.1 at 9° from the normal to the bc plane and 55 along b, with a harmonic mean of 21.9. Their density-of-states mass, with all bands and valleys, is 21.9 mₑ. At the edge's own wavevector, the next band lies 0.13 eV lower. Among the states within 0.1 eV of the edge, that vertical distance falls to zero.", "HSE06 puts the conduction bottom near k = (0, 0.42, 0), so the electrons' masses may differ from these.", "HSE06 puts the valence top near k = (0, 0.42, 0), so the holes' masses may differ from these."], "on_the_method": {"known_error": "We have no test on bands as narrow as its electrons' and holes', whose masses depend strongly on the functional, and whose real carriers often hop as small polarons."}}, "run_times": {"this_property": ["r²SCAN single point with band energies, 5 runs (20 atoms, 30 k-points): from 11 s (bands at 46 k-points) to 43 s (bands at 320 k-points) on 16 vCPUs (AMD EPYC), summing to 2.5 min.", "r²SCAN single point with band energies (20 atoms, 30 k-points, bands at 1 k-point): 14 s on 4 vCPUs (AMD EPYC).", "BoltzTraP2, band interpolation and Boltzmann transport (20 atoms, 22 bands, 493 irreducible k-points): 12 s on 4 vCPUs (AMD EPYC).", "Together these used 42 vCPU-minutes."]}}